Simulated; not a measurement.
{"material": "amorphous SiO₂/largely crystalline HfO₂ with an oxide layer of 75% Sn and 25% Nd", "family": "dipole layers between amorphous silica and largely crystalline hafnia", "design": {"dopant": "Sn", "codopant": "Nd", "share": 25}, "added_cations_1e14_per_cm2": {"Nd": 1.81, "Sn": 5.44}, "method": "Learned potentials made this structure. NEP89 quenched the two films, and PET-MAD relaxed them, and then, with every mass set to 25 u, melted the middle of the stack at 5000 K, held it at 3200 K for 4.5 ps, cooled it to 1400 K in 9 ps and then to 100 K, and relaxed it. r²SCAN in our DFT code at 500 eV (PAW, Γ point, dipole correction) then relaxed it for up to 12 steps, towards 0.12 eV/Å. Atoms tagged 0 stayed where the potentials put them, and those tagged 2 moved as one body. The undoped stacks' and crystalline oxides' values were calculated beforehand in our DFT code, with the same PAW files. A threshold shift is the vacuum step of a blank, which is the same stack with a layer of HfO₂, less this stack's. The learned potential is poor for open 4f shells, so it melted La in place of Nd, and only the DFT relaxation tells the two apart. There Nd is trivalent, with its 4f electrons held in the core, so their levels are left out of the gap.", "check_against_measurements": "This method missed its check: for six elements, differences between mean shifts were 0.32 V off, where 0.25 was allowed and predicting no change gives 0.44. That supports a large change's direction, and not its size. The other quantities are unchecked. No measured shift was compared for Nd. No measured shift was compared for Sn.", "limits": "There is no silicon channel, gate metal or fixed charge, and the layer was put at the interface by hand. The potentials have no explicit long-range electrostatics. PET-MAD's energies favour large dipoles more than r²SCAN's do, so it probably exaggerates differences between layers. The slab's free faces can set its gap. The melt's height is fixed by an assumed volume for each oxide, which the added thickness mostly repeats.", "note": "This is one small glass. Its step scatters from glass to glass by 0.6 to 1.2 V, depending on the layer, so only the mean of many is a prediction. A state's shares are as our DFT code divides it among the atoms, and another division would give other shares.", "caution": "Some of these results are doubtful; see the notes after them.", "zero_of_the_shifts": "The blank only adds HfO₂ to HfO₂, which should shift nothing, yet its vacuum step lies 0.26 ± 0.05 V from that of the stack with no layer, for an unknown cause. So the zero of these shifts is unsure by about that much, and those from the blank were mostly more negative than the measured ones. This layer's mean shift is negative from the blank and positive from the stack with no layer, so the calculation doesn't show which way it moves a threshold.", "threshold_shift_of_all_cells_V": {"mean": -0.174, "standard_error": 0.07, "cells": 122, "mean_from_the_stack_with_no_layer": 0.072}, "r2SCAN": {"vacuum_step_hafnia_less_silica_eV": -1.914, "slab_gap_eV": 3.12, "highest_filled_state_shares": {"Si": 0.01, "O": 0.96, "Hf": 0.03, "Sn": 0.0, "Nd": 0.0}, "lowest_empty_state_shares": {"Si": 0.02, "O": 0.6, "Hf": 0.05, "Sn": 0.31, "Nd": 0.02}, "threshold_shift_V": 0.647, "largest_force_left_eV_per_angstrom": 0.077, "dopants": {"Nd": {"effective_coordination_number": 5.13, "oxygen_bond_angstrom": 2.45, "share_of_its_oxygens_on_Si": 0.46, "share_of_its_oxygens_on_Hf": 0.69}, "Sn": {"effective_coordination_number": 4.72, "oxygen_bond_angstrom": 2.008, "share_of_its_oxygens_on_Si": 0.35, "share_of_its_oxygens_on_Hf": 0.57}}, "Si_O_Si_bridges": 39, "oxygens_on_one_Si": 18, "O_O_bonds": 0}, "structure_from_the_learned_potentials": {"cell_angstrom": [10.5, 10.5, 29.0], "elements": "Si O Si O O O O O O Si O O Si O O O Si O O O Si O O O Si O O O O O Si O Si Si Si Si Si Si O O O O O Si Si O O O Si O O Si O Si Si O O Si O Si O O O O Si O O O O O Si O O O O Hf O O O O Hf O O Hf O Hf Hf O O O O O Hf O Hf O Hf O Hf Hf Hf O Hf O Hf O Hf O Hf O O Hf O O Hf O Hf O O O O O O Hf Hf Hf Hf O O O O Hf O O O O O O O O O Hf O O O Sn O O O Sn O Sn O O O O O Sn Sn O Nd O Nd Sn O O O", "tags": "11010110011110111000000011111010111100011100100100101001100110111001000112222112122212121111211211121212221122211211221112111221122222221111221211111111111111111111111", "positions_angstrom": [[0.48, 3.402, 10.924], [1.486, 4.536, 11.53], [9.562, 9.841, 6.322], [9.674, 7.94, 12.819], [8.583, 8.67, 5.714], [9.51, 3.994, 10.857], [2.6, 0.644, 12.283], [3.155, 3.699, 7.877], [9.185, 4.072, 5.617], [2.19, 7.381, 19.674], [2.013, 0.316, 9.745], [8.455, 10.228, 12.037], [7.649, 7.722, 9.554], [2.905, 9.26, 7.61], [2.536, 8.292, 10.253], [6.423, 3.47, 10.082], [2.921, 9.553, 9.227], [1.441, 1.63, 7.313], [7.373, 2.01, 5.797], [2.531, 6.176, 7.327], [7.741, 3.559, 6.248], [5.068, 5.57, 7.607], [2.299, 7.861, 5.386], [6.284, 1.317, 8.068], [1.347, 0.574, 11.228], [1.227, 3.021, 9.554], [8.996, 8.408, 10.192], [7.531, 5.548, 12.756], [4.41, 8.828, 11.983], [8.574, 0.166, 7.339], [5.372, 9.486, 10.822], [7.752, 3.458, 7.904], [3.045, 7.941, 11.777], [7.082, 2.436, 9.007], [4.232, 3.62, 13.49], [7.566, 0.939, 11.448], [7.122, 0.737, 6.812], [2.515, 6.272, 5.709], [0.587, 4.054, 7.332], [2.142, 8.353, 13.098], [4.018, 3.827, 11.868], [3.434, 5.383, 9.751], [2.121, 0.061, 5.409], [1.067, 1.28, 5.744], [8.422, 7.705, 16.88], [4.037, 5.784, 5.232], [10.129, 0.573, 5.409], [0.402, 9.798, 11.454], [3.575, 5.255, 8.161], [0.416, 9.106, 6.834], [2.733, 3.726, 14.094], [7.108, 8.424, 6.413], [8.962, 1.88, 14.99], [5.492, 5.781, 6.046], [1.964, 9.177, 6.284], [6.051, 0.332, 11.384], [4.476, 9.864, 9.535], [1.657, 3.068, 8.049], [7.347, 8.009, 7.972], [3.036, 4.966, 11.265], [7.7, 6.135, 9.736], [6.373, 9.893, 6.253], [3.238, 6.373, 12.039], [5.103, 4.874, 13.982], [9.49, 9.02, 11.638], [0.985, 2.749, 5.035], [1.237, 5.369, 5.161], [8.021, 1.48, 9.977], [6.233, 7.219, 5.78], [6.572, 4.59, 5.72], [0.334, 4.105, 5.732], [6.952, 0.295, 15.504], [7.4, 3.9, 15.271], [2.299, 8.182, 22.145], [0.536, 3.249, 23.96], [4.048, 7.068, 22.432], [5.793, 5.662, 21.946], [2.688, 0.773, 18.279], [2.372, 3.404, 18.265], [7.552, 0.442, 23.897], [2.095, 4.114, 15.879], [4.044, 3.253, 23.958], [0.542, 0.44, 23.903], [4.041, 1.817, 22.433], [0.159, 4.263, 20.094], [0.548, 7.066, 22.438], [9.262, 5.838, 19.672], [7.539, 3.251, 23.956], [5.054, 2.274, 13.94], [5.509, 7.066, 15.545], [4.443, 8.273, 17.703], [5.557, 6.043, 18.589], [9.29, 4.401, 23.533], [9.291, 7.367, 18.222], [5.879, 8.032, 19.315], [2.286, 0.405, 21.948], [5.966, 0.821, 19.693], [7.505, 6.974, 20.286], [6.743, 5.718, 14.55], [2.289, 4.4, 23.533], [2.918, 10.398, 19.995], [5.791, 2.933, 22.138], [5.474, 9.481, 16.42], [4.04, 5.692, 23.899], [0.537, 1.815, 22.431], [4.054, 8.5, 23.96], [4.168, 6.351, 16.856], [0.664, 6.938, 20.332], [5.792, 4.402, 23.527], [7.547, 8.501, 23.958], [5.798, 8.185, 22.136], [2.176, 4.489, 19.863], [1.288, 10.115, 15.236], [9.29, 5.661, 21.952], [9.237, 2.812, 19.474], [3.042, 1.98, 16.031], [9.3, 9.653, 23.529], [9.301, 8.183, 22.145], [5.327, 0.589, 17.687], [3.722, 7.319, 20.344], [8.621, 2.054, 17.642], [0.552, 8.498, 23.965], [4.085, 1.537, 20.367], [5.86, 4.625, 19.94], [9.306, 3.72, 16.219], [7.543, 1.817, 22.427], [5.8, 9.65, 23.528], [2.372, 6.137, 18.624], [4.015, 4.261, 20.46], [5.795, 0.408, 21.946], [7.538, 5.694, 23.905], [7.547, 7.068, 22.432], [4.044, 0.442, 23.901], [2.289, 2.929, 22.148], [9.296, 0.408, 21.942], [2.284, 5.657, 21.95], [7.001, 8.346, 17.396], [0.177, 1.494, 20.194], [4.702, 9.613, 19.936], [8.327, 6.474, 15.811], [0.542, 5.69, 23.91], [2.299, 9.651, 23.533], [7.716, 1.662, 20.323], [9.29, 2.935, 22.14], [7.891, 4.306, 20.108], [7.693, 4.681, 11.023], [0.167, 4.918, 15.314], [6.427, 8.352, 10.419], [7.207, 9.66, 19.558], [8.823, 0.41, 16.34], [4.291, 9.816, 14.96], [1.456, 0.924, 16.749], [9.277, 4.549, 18.029], [0.565, 2.681, 16.395], [10.34, 0.061, 17.634], [5.717, 2.883, 18.826], [9.12, 8.889, 15.963], [4.104, 2.443, 17.687], [2.738, 10.102, 13.895], [7.57, 2.201, 12.474], [9.556, 9.797, 19.806], [4.155, 4.324, 16.701], [0.308, 7.235, 14.601], [6.991, 2.082, 14.366], [0.487, 1.91, 11.584], [2.448, 6.198, 15.849], [1.757, 8.893, 19.289]]}, "structure_after_r2SCAN": {"cell_angstrom": [10.5, 10.5, 29.0], "elements": "Si O Si O O O O O O Si O O Si O O O Si O O O Si O O O Si O O O O O Si O Si Si Si Si Si Si O O O O O Si Si O O O Si O O Si O Si Si O O Si O Si O O O O Si O O O O O Si O O O O Hf O O O O Hf O O Hf O Hf Hf O O O O O Hf O Hf O Hf O Hf Hf Hf O Hf O Hf O Hf O Hf O O Hf O O Hf O Hf O O O O O O Hf Hf Hf Hf O O O O Hf O O O O O O O O O Hf O O O Sn O O O Sn O Sn O O O O O Sn Sn O Nd O Nd Sn O O O", "tags": "11010110011110111000000011111010111100011100100100101001100110111001000112222112122212121111211211121212221122211211221112111221122222221111221211111111111111111111111", "positions_angstrom": [[0.465, 3.441, 10.898], [1.465, 4.577, 11.505], [9.562, 9.841, 6.322], [9.638, 7.971, 12.784], [8.583, 8.67, 5.714], [9.506, 4.056, 10.795], [2.569, 0.7, 12.165], [3.155, 3.699, 7.877], [9.185, 4.072, 5.617], [2.072, 7.528, 19.468], [1.925, 0.317, 9.673], [8.434, 10.268, 12.032], [7.617, 7.743, 9.552], [2.905, 9.26, 7.61], [2.513, 8.312, 10.248], [6.395, 3.462, 10.053], [2.882, 9.571, 9.217], [1.441, 1.63, 7.313], [7.373, 2.01, 5.797], [2.531, 6.176, 7.327], [7.741, 3.559, 6.248], [5.068, 5.57, 7.607], [2.299, 7.861, 5.386], [6.284, 1.317, 8.068], [1.28, 0.617, 11.152], [1.248, 3.032, 9.557], [8.957, 8.442, 10.179], [7.474, 5.586, 12.654], [4.383, 8.862, 11.976], [8.574, 0.166, 7.339], [5.341, 9.522, 10.808], [7.752, 3.458, 7.904], [3.026, 7.958, 11.765], [7.077, 2.436, 8.991], [4.208, 3.656, 13.401], [7.558, 0.966, 11.408], [7.122, 0.737, 6.812], [2.515, 6.272, 5.709], [0.587, 4.054, 7.332], [2.101, 8.384, 13.068], [4.018, 3.855, 11.782], [3.409, 5.441, 9.735], [2.121, 0.061, 5.409], [1.067, 1.28, 5.744], [8.366, 7.813, 16.73], [4.037, 5.784, 5.232], [10.129, 0.573, 5.409], [0.366, 9.834, 11.433], [3.575, 5.255, 8.161], [0.416, 9.106, 6.834], [2.694, 3.79, 13.965], [7.108, 8.424, 6.413], [8.938, 1.967, 14.863], [5.492, 5.781, 6.046], [1.964, 9.177, 6.284], [6.043, 0.363, 11.355], [4.421, 9.925, 9.551], [1.657, 3.068, 8.049], [7.347, 8.009, 7.972], [3.014, 5.003, 11.238], [7.657, 6.156, 9.709], [6.373, 9.893, 6.253], [3.238, 6.397, 12.032], [5.073, 4.905, 13.911], [9.457, 9.054, 11.618], [0.985, 2.749, 5.035], [1.237, 5.369, 5.161], [8.04, 1.491, 9.942], [6.233, 7.219, 5.78], [6.572, 4.59, 5.72], [0.334, 4.105, 5.732], [6.925, 0.374, 15.37], [7.348, 3.977, 15.168], [2.203, 8.306, 21.96], [0.44, 3.372, 23.775], [3.952, 7.192, 22.246], [5.697, 5.786, 21.76], [2.648, 0.865, 18.103], [2.293, 3.527, 18.123], [7.456, 0.566, 23.711], [2.034, 4.23, 15.723], [3.948, 3.376, 23.773], [0.446, 0.564, 23.717], [3.946, 1.941, 22.248], [0.078, 4.374, 19.944], [0.452, 7.189, 22.253], [9.176, 5.955, 19.502], [7.444, 3.375, 23.77], [5.021, 2.308, 13.851], [5.455, 7.154, 15.385], [4.382, 8.405, 17.526], [5.462, 6.172, 18.43], [9.194, 4.525, 23.348], [9.223, 7.507, 18.084], [5.831, 8.163, 19.123], [2.19, 0.529, 21.763], [5.901, 0.95, 19.498], [7.417, 7.106, 20.11], [6.697, 5.795, 14.433], [2.194, 4.524, 23.348], [2.861, 10.503, 19.824], [5.696, 3.057, 21.953], [5.425, 9.608, 16.255], [3.944, 5.816, 23.714], [0.442, 1.939, 22.246], [3.958, 8.624, 23.774], [4.09, 6.484, 16.686], [0.583, 7.045, 20.15], [5.697, 4.526, 23.342], [7.451, 8.625, 23.772], [5.702, 8.309, 21.951], [2.084, 4.66, 19.682], [1.236, 10.225, 15.114], [9.195, 5.785, 21.767], [9.154, 2.935, 19.311], [2.969, 2.115, 15.889], [9.205, 9.777, 23.344], [9.205, 8.307, 21.959], [5.268, 0.732, 17.502], [3.588, 7.463, 20.157], [8.547, 2.14, 17.502], [0.456, 8.622, 23.78], [4.002, 1.653, 20.176], [5.765, 4.752, 19.771], [9.265, 3.843, 16.06], [7.447, 1.941, 22.242], [5.705, 9.774, 23.343], [2.267, 6.299, 18.406], [3.916, 4.396, 20.285], [5.699, 0.532, 21.76], [7.443, 5.818, 23.72], [7.452, 7.192, 22.247], [3.948, 0.566, 23.716], [2.193, 3.053, 21.963], [9.2, 0.532, 21.756], [2.188, 5.781, 21.764], [6.94, 8.447, 17.224], [0.085, 1.594, 20.01], [4.654, 9.737, 19.742], [8.289, 6.56, 15.691], [0.446, 5.814, 23.725], [2.203, 9.775, 23.348], [7.629, 1.798, 20.154], [9.194, 3.059, 21.954], [7.8, 4.437, 19.924], [7.675, 4.68, 10.955], [0.11, 5.032, 15.148], [6.382, 8.379, 10.397], [7.171, 9.809, 19.336], [8.782, 0.503, 16.207], [4.232, 9.919, 14.818], [1.394, 1.048, 16.607], [9.227, 4.665, 17.87], [0.506, 2.804, 16.27], [10.294, 0.157, 17.487], [5.638, 3.02, 18.657], [9.089, 8.976, 15.813], [4.022, 2.574, 17.538], [2.672, 10.17, 13.774], [7.548, 2.267, 12.39], [9.479, 9.952, 19.635], [4.067, 4.455, 16.558], [0.27, 7.338, 14.577], [6.954, 2.166, 14.266], [0.422, 1.946, 11.55], [2.375, 6.33, 15.671], [1.608, 9.047, 19.14]]}, "notes_on_the_results": {"known_limit": "Where our DFT code holds a lanthanide's 4f shell in the core, it uses pslibrary's PAW files with an added f projector. That projector was set by agreement with VASP, so a repeat in VASP isn't wholly independent. "}, "run_times": ["melt and quench of 2 cells with the learned potential PET-MAD, 64 runs (167 atoms): 2,183 to 5,127 s each on 4 vCPUs (AMD EPYC, Intel Xeon).", "r²SCAN relaxation in our DFT code, 128 runs (167 atoms): 126 to 1,354 s each on 16 vCPUs (AMD EPYC, Intel Xeon).", "HSE06 single point in our DFT code, 3 runs (167 atoms): 932 to 1,155 s each on 16 vCPUs (Intel Xeon)."]}